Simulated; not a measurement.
{"formula": "C14H20O2", "space_group": "P-1", "property": "Bader charges", "method": {"name": "r²SCAN+rVV10, with Bader's analysis of the density", "program": "our DFT code", "known_error": "In our tests on over 100 crystals, our DFT code's and VASP's mean charges of an element differed by 0.01 e in the median, and by about 0.3 e at most, in perchlorates, where our DFT code's match a calculation with all the electrons."}, "notes": ["Sites are numbered by element in the order of the structure's list, and are given only where an element's atoms differ by 0.05 e or more.", "A Bader charge is not an oxidation state: in a salt it's usually smaller, and in an alloy it also counts how the atoms share the space.", "Our own script averages the atoms' charges, and gives any maximum of the density on a bond between two like atoms of a non-metal or metalloid to those atoms.", "The remaining notes are on the crystal's structure and ground state.", "In a crystal of molecules, the gap in r²SCAN+rVV10 was typically 35 to 45% narrower than by G₀W₀ in our tests."], "structure": {"cell": {"a": 4.756, "b": 11.831, "c": 11.608, "alpha": 67.81, "beta": 78.7, "gamma": 87.55}, "sites": [["C", "2i", 0.0322, 0.285, 0.3736], ["C", "2i", 0.0225, 0.5037, 0.7535], ["C", "2i", 0.0864, 0.4086, 0.3452], ["C", "2i", 0.1278, 0.7498, 0.6959], ["C", "2i", 0.1796, 0.5395, 0.8234], ["C", "2i", 0.2069, 0.9419, 0.2906], ["C", "2i", 0.2188, 0.8543, 0.1217], ["C", "2i", 0.2353, 0.6629, 0.796], ["C", "2i", 0.2243, 0.7644, 0.9542], ["C", "2i", 0.2605, 0.4488, 0.4156], ["C", "2i", 0.3725, 0.9645, 0.3798], ["C", "2i", 0.3864, 0.8811, 0.2079], ["C", "2i", 0.3936, 0.7914, 0.04], ["C", "2i", 0.4031, 0.7009, 0.8729], ["H", "2i", 0.0176, 0.592, 0.2263], ["H", "2i", 0.1172, 0.2169, 0.45], ["H", "2i", 0.0139, 0.8845, 0.3444], ["H", "2i", 0.0277, 0.7973, 0.1799], ["H", "2i", 0.1316, 1.0287, 0.2295], ["H", "2i", 0.0329, 0.7077, 1.0115], ["H", "2i", 0.1389, 0.9399, 0.0603], ["H", "2i", 0.1459, 0.8499, 0.8923], ["H", "2i", 0.1698, 0.8461, 0.6721], ["H", "2i", 0.2638, 0.471, 0.9001], ["H", "2i", 0.2453, 1.0101, 0.4378], ["H", "2i", 0.4151, 0.1517, 0.0181], ["H", "2i", 0.4182, 0.2373, 0.1902], ["H", "2i", 0.4915, 0.3957, 0.5429], ["H", "2i", 0.5012, 0.3797, 0.0659], ["H", "2i", 0.4434, 0.8786, 0.4436], ["H", "2i", 0.4242, 0.0603, 0.8495], ["H", "2i", 0.5279, 0.2942, 0.8979], ["H", "2i", 0.5638, 0.0222, 0.3257], ["H", "2i", 0.5327, 0.2044, 0.7314], ["O", "2i", 0.3049, 0.5582, 0.3919], ["O", "2i", 0.3646, 0.3603, 0.5031]], "relaxed_in": "r²SCAN+rVV10", "starting_structure": "a measured one from the Crystallography Open Database"}, "values": {"mean_charges_e": {"C": 0.12, "H": 0.04, "O": -1.24}, "charges_of_unlike_sites_e": {"C1": -0.02, "C2": -0.03, "C3": -0.01, "C4": -0.03, "C5": -0.04, "C6": 0.04, "C7": 0.03, "C8": -0.01, "C9": 0.03, "C10": 1.65, "C11": -0.01, "C12": 0.03, "C13": 0.03, "C14": 0.03, "H1": 0.08, "H2": 0.07, "H3": 0.0, "H4": -0.01, "H5": -0.03, "H6": -0.01, "H7": -0.02, "H8": -0.01, "H9": 0.04, "H10": 0.04, "H11": -0.01, "H12": -0.01, "H13": 0.03, "H14": 0.66, "H15": 0.0, "H16": 0.02, "H17": -0.02, "H18": -0.01, "H19": -0.01, "H20": 0.01}, "mean_basin_volumes_Å3": {"C": 9.2, "H": 6.6, "O": 17.4}}, "ground_state": {"method": "r²SCAN+rVV10", "program": "our DFT code", "energy_above_hull_meV_per_atom": 87, "magnetic_order": "none"}, "notes_on_the_results": {"notes": ["The remaining notes are on the crystal's structure and ground state.", "Its volume ends 10% smaller than in the measured structure from which it began. The calculation leaves out thermal and zero-point expansion."]}, "run_times": {"this_property": ["Our DFT code, r²SCAN+rVV10 single point with Bader charges (72 atoms, 72 k-points): 33 s on 16 vCPUs (AMD EPYC)."]}}